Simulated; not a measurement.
{"formula": "BiMn2PtO8", "space_group": "Cmmm", "property": "Bader charges", "method": {"name": "r²SCAN+U (U = 1.7 eV on Mn), with Bader's analysis of the density", "program": "our DFT code", "known_error": "In our tests on over 100 crystals, our DFT code's and VASP's mean charges of an element differed by 0.01 e in the median, and by about 0.3 e at most, in perchlorates, where our DFT code's match a calculation with all the electrons."}, "notes": ["Sites are numbered by element in the order of the structure's list, and are given only where an element's atoms differ by 0.05 e or more.", "A Bader charge is not an oxidation state: in a salt it's usually smaller, and in an alloy it also counts how the atoms share the space.", "Our own script averages the atoms' charges, and gives any maximum of the density on a bond between two like atoms of a non-metal or metalloid to those atoms.", "Electrons between the atoms, as in an electride, count as an atom's unless the density has a maximum there.", "The values leave out spin–orbit coupling.", "The remaining notes are on the crystal's structure and ground state.", "r²SCAN+U can choose the wrong magnetic order, or give one to a crystal that really has none."], "caution": "The crystal's structure or ground state is in some doubt; see the notes after the results.", "structure": {"cell": {"a": 6.446, "b": 6.486, "c": 6.327}, "sites": [["Bi", "2a", 0, 0, 0], ["Mn", "4l", 0, 0.5, 0.2607], ["Pt", "2d", 0, 0, 0.5], ["O", "4i", 0, 0.3221, 0], ["O", "4j", 0, 0.3106, 0.5], ["O", "8o", 0.2035, 0, 0.2632]], "relaxed_in": "r²SCAN+U (U = 1.7 eV on Mn)", "starting_structure": "a calculated one from the Alexandria database"}, "values": {"mean_charges_e": {"Bi": 2.58, "Mn": 1.97, "Pt": 1.75, "O": -1.03}, "charges_of_unlike_sites_e": {"O1": -1.11, "O2": -0.99, "O3": -1.02}, "mean_basin_volumes_Å3": {"Bi": 12.7, "Mn": 7.4, "Pt": 12.1, "O": 11.6}}, "ground_state": {"method": "r²SCAN+U", "program": "our DFT code", "energy_above_hull_meV_per_atom": 93, "magnetic_order": "ferromagnetic"}, "notes_on_the_results": {"notes": ["The remaining notes are on the crystal's structure and ground state.", "The crystal comes out as a metal with its U, which suits insulators: a U favours moments, and an order of charges or orbitals that would open a gap can be missed."]}, "run_times": {"this_property": ["Our DFT code, r²SCAN+U single point with Bader charges (12 atoms, 768 k-points, spin-polarised): 43 s on 16 vCPUs (AMD EPYC)."]}}